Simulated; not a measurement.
{"formula": "CaAgZnF6", "space_group": "P4_2nm", "property": "Bader charges", "method": {"name": "r²SCAN, with Bader's analysis of the density", "program": "our DFT code", "known_error": "In our tests on over 100 crystals, our DFT code's and VASP's mean charges of an element differed by 0.01 e in the median, and by about 0.3 e at most, in perchlorates, where our DFT code's match a calculation with all the electrons."}, "notes": ["Sites are numbered by element in the order of the structure's list, and are given only where an element's atoms differ by 0.05 e or more.", "A Bader charge is not an oxidation state: in a salt it's usually smaller, and in an alloy it also counts how the atoms share the space.", "Our own script averages the atoms' charges, and gives any maximum of the density on a bond between two like atoms of a non-metal or metalloid to those atoms.", "The remaining notes are on the crystal's structure and ground state.", "r²SCAN can choose the wrong magnetic order, or give one to a crystal that really has none."], "caution": "The crystal's structure or ground state is in some doubt; see the notes after the results.", "values": {"mean_charges_e": {"Ag": 1.28, "Ca": 1.69, "Zn": 1.54, "F": -0.75}, "charges_of_unlike_sites_e": {"F1": -0.78, "F2": -0.72, "F3": -0.76}, "mean_basin_volumes_Å3": {"Ag": 15.5, "Ca": 11.8, "Zn": 8.8, "F": 14.8}}, "structure": {"cell": {"a": 4.909, "c": 10.37}, "sites": [["Ag", "2a", 0, 0, 0], ["Ca", "2a", 0, 0, 0.3291], ["Zn", "2a", 0, 0, 0.6667], ["F", "4c", 0.1862, 0.1862, 0.8161], ["F", "4c", 0.1974, 0.1974, 0.5089], ["F", "4c", 0.2163, 0.2163, 0.166]], "relaxed_in": "r²SCAN", "starting_structure": "a calculated one from the Alexandria database"}, "ground_state": {"method": "r²SCAN", "program": "our DFT code", "energy_above_hull_meV_per_atom": 75, "magnetic_order": "antiferromagnetic"}, "notes_on_the_results": {"notes": ["The remaining notes are on the crystal's structure and ground state.", "Without a U, the gap in r²SCAN of a compound with moments on an open d shell can be several times too narrow."]}, "run_times": {"this_property": ["Our DFT code, r²SCAN single point with Bader charges (36 atoms, 72 k-points, spin-polarised): 72 s on 16 vCPUs (AMD EPYC)."]}}